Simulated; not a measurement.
{"property": "binding energies and charge levels of a defect pair", "host": "β-Ga₂O₃", "formula": "Ga2O3", "space_group": "C2/m", "defect": "Ca on a site of Ga next to Si on a site of Ga", "symbol": "Ca_Ga–Si_Ga", "method": "The defects' values and the gaps are calculated by DFT, and not measured. The main ones are the hybrid HSE06's, with PBE0's and r²SCAN's beside them where those were obtained. The program is the DFT code, a plane-wave PAW code, at 420 eV, with one mean-value k-point in each supercell. In every functional the cell is held at r²SCAN's lattice, and the host's sites and the distances between them are r²SCAN's. At each charge r²SCAN relaxed many starts in the small cell (sites, bonds made or broken, spins and random moves), and the best of those in the main cell. HSE06 then relaxed the best few at the charges that might be stable, with further starts where a carrier might settle on one atom. PBE0, whose gap is wider, relaxed HSE06's lowest states again. Charged cells have Kumagai and Oba's correction (Phys. Rev. B 89, 195205), by our own code, with the static permittivity. Band edges are the perfect crystal's in the same functional, a hybrid's from a coarse mesh plus r²SCAN's change to a fine one, and they aren't shifted to the measured gap. As a check of the size, r²SCAN's lowest structures were relaxed again in the large cell. There is no spin–orbit coupling, dispersion term or vibrational energy. Each run's spin is collinear and fixed. Open shells with no net spin were tried only on dangling bonds in a covalent crystal, or where some moments had turned over by themselves. Holes on separate anions were mostly tried only with parallel spins, so their net spin is undecided.", "known_error": "Against 60 measured levels of pairs, most of them in Si and none a deep one in an oxide, this method's HSE06 missed by 0.09 eV on average and by at most 0.42, so close levels or spins may be in the wrong order, and 14 of the 60 came out metastable or at or beyond a band's edge. Against 18 measured binding energies HSE06 missed by 0.21 eV on average and by at most 0.74, nearly always binding too strongly. Other functionals' values weren't checked against measurements. Levels in wide-gap oxides and nitrides are probably less sure, since they move with the share of exact exchange. The large cell moved about 95% of r²SCAN's levels and bindings by 0.09 eV or less, though it tends to move a layered host's further. Searching 61 defects again, with three times the random moves, found a lower state in HSE06 for 5 of them, by 0.2 to 0.5 eV, and at 7 of 183 stable charges.", "definitions": "The two parts are nearest neighbours of their kinds of site, and an interstitial lies beside its partner or on an atom beside it. A binding energy is the separate parts' energy less the pair's, so it's positive where they attract. At a fixed charge the parts share it in the cheapest way that their counted states allow, which may leave a hole (h⁺) or an electron (e⁻) to the crystal. At a given Fermi level each has its own stable charge, and electrons come and go at that level. A neutral defect is the lowest of its neutral state and its charged ones with their carriers given to the crystal, at the band's edge or self-trapped. Each charge has the lowest sites, shape and spin that were found for it, so a level may join states on unlike sites. Levels are thermodynamic. Stable charges, structures and unlabelled values are HSE06's. A level at or just beyond an edge is of a localised state, and may lie inside the real gap, above all where HSE06's is too narrow. Another functional's values are for the same charges, from its own valence band, and may lie outside its own gap. They're left out where no such state was obtained in it, or its lowest isn't counted. A state isn't counted if a carrier has over 30% of its weight spread on the far half of the atoms, so shallow, hydrogen-like levels are missing, and such a donor or acceptor shows as charged across the gap. Nor is one in which the host breaks down at an extreme charge, by joining its anions with more holes than the parts bring or by further atoms leaving their sites, though most that have a milder charge's shape do count, as do most pairs with v_O at +2. Such states weren't searched in full. A state's energy is its cell's less the perfect cell's, with its electrons exchanged at the valence band's top and no reservoir for its atoms. Its nearest atoms are in Å from its middle. An atom's moment is the spin in its share of the cell, which can be a neighbour's dangling bond's. A small v is a vacancy.", "band_gap_eV": {"HSE06": 4.18, "PBE0": 4.9, "r2SCAN": 3.03}, "binding_energies": {"at_fixed_charge": [{"reaction": "Ca_Ga(0) + Si_Ga(+1) → Ca_Ga–Si_Ga(+1)", "binding_eV": {"HSE06": 0.35, "PBE0": 0.35, "r2SCAN": 0.33, "r2SCAN_in_the_large_cell": 0.35}}, {"reaction": "Ca_Ga(-1) + Si_Ga(+1) → Ca_Ga–Si_Ga(0)", "binding_eV": {"HSE06": 0.62, "PBE0": 0.62, "r2SCAN": 0.62, "r2SCAN_in_the_large_cell": 0.6}}], "by_fermi_level_in_HSE06": [{"fermi_level": "the host's own trapped hole's", "reaction": "Ca_Ga(+1) + Si_Ga(+1) + e⁻ → Ca_Ga–Si_Ga(+1)", "binding_eV": {"HSE06": 0.14}}, {"fermi_level": "mid-gap", "reaction": "Ca_Ga(-1) + Si_Ga(+1) → Ca_Ga–Si_Ga(0)", "binding_eV": {"HSE06": 0.62}}, {"fermi_level": "the conduction band's bottom", "reaction": "Ca_Ga(-1) + Si_Ga(+1) → Ca_Ga–Si_Ga(0)", "binding_eV": {"HSE06": 0.62}}], "between_neutral_defects_in_HSE06": {"binding_eV": {"HSE06": 4.04}, "with_their_carriers_in_the_crystal": ["Si_Ga(+1)"]}, "further_apart_in_r2SCAN": {"charge": 0, "about": "Some pairings beyond nearest neighbours, on the nearest pair's kinds of site, each relaxed once at its spin, with no search. A negative energy means that it's bound more strongly.", "pairings": [{"sites_apart_Å": 4.47, "energy_above_the_nearest_pair_eV": {"r2SCAN": 0.31}}]}}, "stable_charges_in_HSE06": [1, 0], "charge_transition_levels": [{"transition": "(+1/0)", "above_valence_band_eV": {"HSE06": 0.49, "PBE0": 0.88, "r2SCAN": -0.09, "r2SCAN_in_the_large_cell": -0.04}, "below_conduction_band_in_HSE06_eV": 3.69}], "parts_alone": {"Ca_Ga": {"stable_charges_in_HSE06": [1, 0, -1], "charge_transition_levels": [{"transition": "(+1/0)", "above_valence_band_eV": {"HSE06": 0.45, "PBE0": 0.83, "r2SCAN": -0.67, "r2SCAN_in_the_large_cell": -0.66}, "below_conduction_band_in_HSE06_eV": 3.74}, {"transition": "(0/-1)", "above_valence_band_eV": {"HSE06": 0.77, "PBE0": 1.15, "r2SCAN": 0.2, "r2SCAN_in_the_large_cell": 0.21}, "below_conduction_band_in_HSE06_eV": 3.42}]}, "Si_Ga": {"stable_charges_in_HSE06": [1], "charge_transition_levels": []}}, "states": [{"method": "HSE06", "charge": 1, "stable_for_fermi_levels_eV": [0.0, 0.49], "net_spin_μB": 1, "structure": "One Ca lies on a 6-fold site of Ga, with 6 O at 2.18 to 2.32 Å. One Si lies on a 4-fold site of Ga, with 4 O at 1.61 to 1.66 Å. Those two atoms are 3.38 Å apart. Its largest moments, in μB, are 0.85 on O.", "energy_eV": {"HSE06": 5108.349}, "of_which_Kumagai_Oba_correction_eV": 0.139, "nearest_atoms": ["Ca 1.47 -0.76 0.31", "Si -1.47 0.76 -0.31", "O -0.70 -0.63 -0.09", "O -1.86 0.77 -1.91", "O -0.52 2.09 -0.04", "O -2.65 0.79 0.86", "O 2.00 0.97 -0.91", "O 3.57 -0.81 1.13", "O 1.40 0.91 1.83", "O 1.40 -2.49 1.82", "O 1.89 -2.62 -1.01"], "next_state_found": {"method": "HSE06", "higher_by_eV": {"HSE06": 0.07}, "net_spin_μB": 1, "structure": "One Ca lies on a 6-fold site of Ga, with 6 O at 2.17 to 2.32 Å. One Si lies on a 4-fold site of Ga, with 4 O at 1.61 to 1.66 Å. Those two atoms are 3.41 Å apart. Its largest moments, in μB, are 0.85 on O."}}, {"method": "HSE06", "charge": 0, "stable_for_fermi_levels_eV": [0.49, 4.18], "net_spin_μB": 0, "structure": "One Ca lies on a 6-fold site of Ga, with 6 O at 2.19 to 2.30 Å. One Si lies on a 4-fold site of Ga, with 4 O at 1.61 to 1.66 Å. Those two atoms are 3.40 Å apart.", "energy_eV": {"HSE06": 5108.839}, "of_which_Kumagai_Oba_correction_eV": 0, "nearest_atoms": ["Ca 1.48 0.78 0.30", "Si -1.48 -0.78 -0.30", "O -0.71 0.62 -0.07", "O -1.87 -0.79 -1.90", "O -0.53 -2.10 -0.03", "O -2.66 -0.81 0.87", "O 1.98 2.54 -0.90", "O 1.99 -0.98 -0.90", "O 3.57 0.77 1.17", "O 1.39 2.47 1.86", "O 1.39 -0.93 1.85"], "next_state_found": {"method": "HSE06", "higher_by_eV": {"HSE06": 0.09}, "net_spin_μB": 0, "structure": "One Ca lies on a 6-fold site of Ga, with 6 O at 2.15 to 2.31 Å. One Si lies on a 4-fold site of Ga, with 4 O at 1.61 to 1.66 Å. Those two atoms are 3.28 Å apart."}}], "search": {"charges_tried": [-2, -1, 0, 1, 2], "r2SCAN_relaxations_in_the_small_cell": 326, "r2SCAN_relaxations_in_the_main_cell": 14, "HSE06_relaxations": 13}, "host_crystal": {"lattice": "relaxed in r²SCAN", "primitive_cell_Å": ["0.0000 3.0389 0.0000", "-1.3883 0.0000 5.6397", "6.1273 -1.5195 0.0024"], "atoms_Å": ["Ga 0.7000 0.0000 1.6630", "Ga 4.0390 1.5195 3.9792", "Ga 3.9246 0.0000 1.0480", "Ga 0.8144 1.5195 4.5941", "O 1.1667 0.0000 3.4363", "O 3.5723 1.5195 2.2059", "O 2.0360 0.0000 0.3591", "O 2.7030 1.5195 5.2830", "O 5.0319 0.0000 4.2674", "O -0.2929 1.5195 1.3748"], "static_permittivity_in_r2SCAN_xx_yy_zz": [10.2, 10.4, 12.2], "supercells": {"small": {"atoms": 80, "nearest_image_Å": 9.5}, "main": {"atoms": 170, "nearest_image_Å": 12.6, "matrix": [[-2, -2, -1], [-4, 1, 0], [1, -1, -2]], "k_point": [0.23, -0.188, -0.083]}, "large": {"atoms": 340, "nearest_image_Å": 16.3}}}, "notes_on_the_results": {"notes_with_values_in_HSE06_unless_they_name_another_method": ["In HSE06 the host traps a hole by itself, 0.24 eV from the band's edge, so a further one that a defect holds no more than 0.05 eV deeper isn't counted."]}, "run_times": ["search of many r²SCAN relaxations, four at a time, in the small cell, 8 runs (80 atoms): 773 to 1,422 s each on 16 vCPUs (AMD EPYC).", "r²SCAN relaxation, in the main cell, 16 runs: 52 to 328 s each on 8 vCPUs (AMD EPYC, Intel Xeon).", "HSE06 band edges, in the primitive cell (10 atoms): 16 s on 32 vCPUs (AMD EPYC).", "r²SCAN band edges, in the primitive cell, 2 runs (10 atoms): 4 to 44 s each on 32 vCPUs (AMD EPYC).", "HSE06 relaxation, in the main cell, 14 runs: 6 to 36 s each on one H100.", "r²SCAN relaxation, in the large cell: 58 s on 32 vCPUs (AMD EPYC).", "r²SCAN relaxation, in the large cell, 3 runs: 7 to 11 s each on one H100.", "PBE0 relaxation, in the main cell, 4 runs: 6 to 12 s each on one H100.", "PBE0 band edges, in the primitive cell (10 atoms): 13 s on 32 vCPUs (AMD EPYC)."]}